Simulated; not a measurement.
{"series": "The ions of MoCl3Brₙ, in the gas", "what_changes": "the number of Br ligands, n", "about": "These values are gathered from the members' own records, and the series may have further members that aren't given here. A pair of members is compared in the methods that have both. The methods disagree on it if two put it in opposite orders, each by more than any stated margin, and it's otherwise too close to tell if one is within that margin. Signs are counted likewise. A percentage is null where the mean size is within the margin. Agreement between methods doesn't show that they're right.", "quantities": [{"quantity": "the vertical ionisation energy, in eV", "methods_and_checks": ["Single points in PySCF, in a triple-zeta basis with diffuse functions (quadruple zeta for CCSD(T)), on ωB97X-D3(BJ) structures, with a shared spin–orbit shift and, unless the value is vertical, zero-point energy. A member may never have been made. The check that follows covers only the members that are marked as within it. On 24 measured vertical ionisation energies of transition metals' compounds (d⁰ and d¹⁰ halides and oxides, metallocenes and two carbonyls), ωB97M-V is off by a mean of 0.22 eV (2.3%), which passes the limit of 5% that was set beforehand, as do its trends."], "members": [{"member": "MoCl3", "ωB97M-V": 9.31, "PBE0-D3(BJ)": 9.18, "r²SCAN-D4": 8.9, "B2GP-PLYP-D3(BJ)": 9.03, "CCSD(T)": 9.13}, {"member": "MoCl3Br", "ωB97M-V": 9.02, "PBE0-D3(BJ)": 8.83, "r²SCAN-D4": 8.55, "B2GP-PLYP-D3(BJ)": 8.52, "CCSD(T)": 8.73}, {"member": "MoCl3Br2", "note": "ωB97M-V is 0.41 eV from CCSD(T) for this value, so the main value is unsure. CCSD(T) is unsure, since its triples move it by 0.62 eV for this value.", "ωB97M-V": 9.38, "PBE0-D3(BJ)": 9.04, "r²SCAN-D4": 8.68, "B2GP-PLYP-D3(BJ)": 8.64, "CCSD(T)": 8.97}], "agreement": {"margin": 0.05, "all methods": {"on_each_member's_sign": {"agree": 3, "disagree": 0}, "on_each_pair's_order": {"agree": 2, "disagree": 1}}, "PBE0-D3(BJ) against ωB97M-V": {"on_each_member's_sign": {"agree": 3, "disagree": 0}, "on_each_pair's_order": {"agree": 2, "disagree": 1}, "mean_difference": -0.22, "mean_absolute_difference_as_percent_of_the_mean_size": 2.4, "mean_absolute_difference_in_changes_between_members_as_percent_of_their_mean_size": 58.3}, "r²SCAN-D4 against ωB97M-V": {"on_each_member's_sign": {"agree": 3, "disagree": 0}, "on_each_pair's_order": {"agree": 2, "disagree": 1}, "mean_difference": -0.527, "mean_absolute_difference_as_percent_of_the_mean_size": 5.7, "mean_absolute_difference_in_changes_between_members_as_percent_of_their_mean_size": 80.6}, "B2GP-PLYP-D3(BJ) against ωB97M-V": {"on_each_member's_sign": {"agree": 3, "disagree": 0}, "on_each_pair's_order": {"agree": 2, "disagree": 1}, "mean_difference": -0.507, "mean_absolute_difference_as_percent_of_the_mean_size": 5.5, "mean_absolute_difference_in_changes_between_members_as_percent_of_their_mean_size": 127.8}, "CCSD(T) against ωB97M-V": {"on_each_member's_sign": {"agree": 3, "disagree": 0}, "on_each_pair's_order": {"agree": 2, "disagree": 1}, "mean_difference": -0.293, "mean_absolute_difference_as_percent_of_the_mean_size": 3.2, "mean_absolute_difference_in_changes_between_members_as_percent_of_their_mean_size": 63.9}}}, {"quantity": "the adiabatic ionisation energy, in eV", "methods_and_checks": ["Single points in PySCF, in a triple-zeta basis with diffuse functions (quadruple zeta for CCSD(T)), on ωB97X-D3(BJ) structures, with a shared spin–orbit shift and, unless the value is vertical, zero-point energy. A member may never have been made. Each ion has the lowest form that any start reached. Other isomers weren't searched for, and may lie lower. The check that follows covers only the members that are marked as within it. On 23 measured adiabatic ionisation energies of transition metals' compounds (small oxides, carbonyls, Cp compounds and three monofluorides), ωB97M-V is off by a mean of 0.22 eV (2.9%), which passes the limit of 5% that was set beforehand, as do its trends."], "members": [{"member": "MoCl3", "ωB97M-V": 9.11, "PBE0-D3(BJ)": 8.98, "r²SCAN-D4": 8.77, "B2GP-PLYP-D3(BJ)": 8.86, "CCSD(T)": 8.98}, {"member": "MoCl3Br", "ωB97M-V": 8.87, "PBE0-D3(BJ)": 8.68, "r²SCAN-D4": 8.5, "B2GP-PLYP-D3(BJ)": 8.46, "CCSD(T)": 8.67}, {"member": "MoCl3Br2", "note": "The triplet of MoCl3Br2⁺ lies too close to its singlet to be sure of its spin.", "ωB97M-V": 9.29, "PBE0-D3(BJ)": 8.97, "r²SCAN-D4": 8.7, "B2GP-PLYP-D3(BJ)": 8.65, "CCSD(T)": 8.97}], "agreement": {"margin": 0.05, "all methods": {"on_each_member's_sign": {"agree": 3, "disagree": 0}, "on_each_pair's_order": {"agree": 2, "disagree": 1}}, "PBE0-D3(BJ) against ωB97M-V": {"on_each_member's_sign": {"agree": 3, "disagree": 0}, "on_each_pair's_order": {"agree": 2, "disagree": 0, "too_close_to_tell": 1}, "mean_difference": -0.213, "mean_absolute_difference_as_percent_of_the_mean_size": 2.3, "mean_absolute_difference_in_changes_between_members_as_percent_of_their_mean_size": 45.2}, "r²SCAN-D4 against ωB97M-V": {"on_each_member's_sign": {"agree": 3, "disagree": 0}, "on_each_pair's_order": {"agree": 2, "disagree": 1}, "mean_difference": -0.433, "mean_absolute_difference_as_percent_of_the_mean_size": 4.8, "mean_absolute_difference_in_changes_between_members_as_percent_of_their_mean_size": 59.5}, "B2GP-PLYP-D3(BJ) against ωB97M-V": {"on_each_member's_sign": {"agree": 3, "disagree": 0}, "on_each_pair's_order": {"agree": 2, "disagree": 1}, "mean_difference": -0.433, "mean_absolute_difference_as_percent_of_the_mean_size": 4.8, "mean_absolute_difference_in_changes_between_members_as_percent_of_their_mean_size": 92.9}, "CCSD(T) against ωB97M-V": {"on_each_member's_sign": {"agree": 3, "disagree": 0}, "on_each_pair's_order": {"agree": 2, "disagree": 0, "too_close_to_tell": 1}, "mean_difference": -0.217, "mean_absolute_difference_as_percent_of_the_mean_size": 2.4, "mean_absolute_difference_in_changes_between_members_as_percent_of_their_mean_size": 45.2}}}, {"quantity": "the adiabatic electron affinity, in eV", "methods_and_checks": ["Single points in PySCF, in a triple-zeta basis with diffuse functions (quadruple zeta for CCSD(T)), on ωB97X-D3(BJ) structures, with a shared spin–orbit shift and, unless the value is vertical, zero-point energy. A member may never have been made. Each ion has the lowest form that any start reached. Other isomers weren't searched for, and may lie lower. The check that follows covers only the members that are marked as within it. On 36 measured adiabatic electron affinities of transition metals' compounds (mostly oxides and carbonyls, with only two halides), ωB97M-V is off by a mean of 0.20 eV (9.8%), which passes the limit of 12% that was set beforehand, as do its trends."], "members": [{"member": "MoCl3", "ωB97M-V": 2.52, "PBE0-D3(BJ)": 2.4, "r²SCAN-D4": 2.31, "B2GP-PLYP-D3(BJ)": 2.39, "CCSD(T)": 2.48}, {"member": "MoCl3Br", "ωB97M-V": 2.96, "PBE0-D3(BJ)": 2.72, "r²SCAN-D4": 2.55, "B2GP-PLYP-D3(BJ)": 2.65, "CCSD(T)": 2.84}, {"member": "MoCl3Br2", "ωB97M-V": 4.46, "PBE0-D3(BJ)": 4.16, "r²SCAN-D4": 3.96, "B2GP-PLYP-D3(BJ)": 3.97, "CCSD(T)": 4.23}], "agreement": {"margin": 0.05, "all methods": {"on_each_member's_sign": {"agree": 3, "disagree": 0}, "on_each_pair's_order": {"agree": 3, "disagree": 0}}, "PBE0-D3(BJ) against ωB97M-V": {"on_each_member's_sign": {"agree": 3, "disagree": 0}, "on_each_pair's_order": {"agree": 3, "disagree": 0}, "mean_difference": -0.22, "mean_absolute_difference_as_percent_of_the_mean_size": 6.6, "mean_absolute_difference_in_changes_between_members_as_percent_of_their_mean_size": 9.3}, "r²SCAN-D4 against ωB97M-V": {"on_each_member's_sign": {"agree": 3, "disagree": 0}, "on_each_pair's_order": {"agree": 3, "disagree": 0}, "mean_difference": -0.373, "mean_absolute_difference_as_percent_of_the_mean_size": 11.3, "mean_absolute_difference_in_changes_between_members_as_percent_of_their_mean_size": 14.9}, "B2GP-PLYP-D3(BJ) against ωB97M-V": {"on_each_member's_sign": {"agree": 3, "disagree": 0}, "on_each_pair's_order": {"agree": 3, "disagree": 0}, "mean_difference": -0.31, "mean_absolute_difference_as_percent_of_the_mean_size": 9.4, "mean_absolute_difference_in_changes_between_members_as_percent_of_their_mean_size": 18.6}, "CCSD(T) against ωB97M-V": {"on_each_member's_sign": {"agree": 3, "disagree": 0}, "on_each_pair's_order": {"agree": 3, "disagree": 0}, "mean_difference": -0.13, "mean_absolute_difference_as_percent_of_the_mean_size": 3.9, "mean_absolute_difference_in_changes_between_members_as_percent_of_their_mean_size": 9.8}}}, {"quantity": "the peak of the total cross section for ionisation by electrons, in Å²", "methods_and_checks": ["The binary-encounter-Bethe (BEB) model, on PySCF's Hartree–Fock orbitals with its threshold moved to DFT's ionisation energy, or on G₀W₀'s levels from ωB97X-D3(BJ). Both have core potentials beyond Ne. On 1 measured peak cross section of a transition metal's compound, BEB on Hartree–Fock's levels is off by 0.30 Å² (2.0%), but that is too few to judge."], "members": [{"member": "MoCl3", "BEB on Hartree–Fock's levels": 13.3, "BEB on G₀W₀'s levels": 15.2}, {"member": "MoCl3Br", "BEB on Hartree–Fock's levels": 16.5, "BEB on G₀W₀'s levels": 19.1}, {"member": "MoCl3Br2", "BEB on Hartree–Fock's levels": 20.1, "BEB on G₀W₀'s levels": 23.8}], "agreement": {"BEB on G₀W₀'s levels against BEB on Hartree–Fock's levels": {"on_each_member's_sign": {"agree": 3, "disagree": 0}, "on_each_pair's_order": {"agree": 3, "disagree": 0}, "mean_difference": 2.73, "mean_absolute_difference_as_percent_of_the_mean_size": 16.4, "mean_absolute_difference_in_changes_between_members_as_percent_of_their_mean_size": 26.5}}}, {"quantity": "the mean static electronic polarisability, in Å³", "methods_and_checks": ["ωB97M-V without its VV10 term, in PySCF, with all electrons in x2c-TZVPPall and diffuse functions. The polarisability is the electronic part alone, from the dipole in small static fields. The check that follows covers only the members that are marked as within it. On 16 measured polarisabilities (of hydrides, halides, three metallocenes and OsO4), ωB97M-V is off by a mean of 0.31 Å³ (3.6%), which passes the limit of 6% that was set beforehand, as do its trends."], "members": [{"member": "MoCl3", "ωB97M-V": 12.4}, {"member": "MoCl3Br", "ωB97M-V": 16.5}, {"member": "MoCl3Br2", "ωB97M-V": 20.5}]}]}